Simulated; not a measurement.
{"formula": "Sn4As3", "space_group": "R-3m", "property": "optical response and colour of a metal", "method": {"name": "r²SCAN+rVV10", "program": "dft", "known_error": "In our tests on 21 metals, its reflectance near 633 nm missed the measured one by 4 percentage points in the median, but by 19 to 28 in copper, TiN and AuAl₂, and in an earlier test by 38 in VN."}, "notes": ["The spectrum is that of independent particles, without local fields or spin–orbit coupling. The free electrons' damping isn't calculated, but taken as 0.1 eV. The transitions between bands are smeared by 0.1 eV, and their lifetimes, which would smooth peaks and dips, are left out.", "A reflectance is a flat surface's at normal incidence, and the colour is that of its mirror reflection in daylight. They and ε are means over polarisations. The film is free-standing and has that mean ε, and the sunlight is AM1.5G. The sphere is far smaller than the wavelength, and a value for a range is a mean over photon energy.", "The lowest plasmon is taken as the first energy at which ε₁ rises through zero with an ε₂ under 2, or under 5 if that zero is sharp. The strongest peak of energy loss can lie far higher. Over 8 eV ε₁ often grazes zero, so the plasmon can be many eV wide, and another zero could have counted. Its energy hasn't been tested against measurement."], "structure": {"cell": {"a": 4.092, "c": 36.105}, "sites": [["Sn", "6c", 0, 0, 0.1357], ["Sn", "6c", 0, 0, 0.289], ["As", "3a", 0, 0, 0], ["As", "6c", 0, 0, 0.4297]], "relaxed_in": "r²SCAN+rVV10", "starting_structure": "a calculated one from the Materials Project"}, "values": {"unscreened_plasma_energy_of_free_electrons_eV": 5.18, "least_unscreened_plasma_energy_over_polarisations_eV": 3.87, "polarisation_of_plasmon_and_onset": "across c", "lowest_plasmon_eV": 15.72, "interband_onset_eV": null, "reflectance_percent": {"450 nm": 77, "550 nm": 77, "633 nm": 73, "650 nm": 74}, "permittivity_at_633_nm": {"ε1": -19, "ε2": 47}, "interband_ε2": {"0.5 eV": 19, "0.75 eV": 19, "1 eV": 38, "1.25 eV": 68, "1.5 eV": 87, "2 eV": 46, "3 eV": 14, "5 eV": 3.8}, "plasmonic_quality_−ε1/ε2_at_633_nm": 0.41, "colour_CIELAB": {"L*": 90, "a*": -1, "b*": -1, "C*": 2}, "sunlight_absorbed_by_an_opaque_piece_percent": 28, "daylight_through_a_10_nm_film_percent": 8, "width_of_hyperbolic_range_eV": 0.0, "absorption_of_a_small_sphere_in_water_um2_per_um3": {"400 to 700 nm": 6.4, "700 to 1350 nm": 1.8}, "mean_interband_ε2_from_800_to_2500_nm": 46}, "ground_state": {"method": "r²SCAN+rVV10", "program": "dft", "energy_above_hull_meV_per_atom": 0, "magnetic_order": "none"}, "notes_on_the_results": {"notes": ["The free electrons' plasma energy is 5.18 eV (5.7 across c and 3.9 along c). The plasmon is given for light polarised across c, where the crystal conducts best. That polarisation's ε₁ first rises through zero at 0.78 eV, but with an ε₂ of 25 that is too damped to count as a plasmon. The lowest zero that is sharp, or has little loss, is the plasmon at 15.72 eV.", "Up to 8 eV, the mean ε₂ of the transitions between bands has local peaks of 87 at 1.5 eV and 5.4 at 6.0 eV. For light polarised across c, the ε₂ of the transitions between bands is already over 1 at 0.3 eV, the lowest energy that is looked at, so no onset is given. A clear window, in which it stays under 1 just above the plasmon, is looked for only where the plasmon lies under 5 eV.", "Between 0.5 and 5 eV, a small sphere of it in water absorbs with its most prominent peak at 4.85 eV, where its cross-section for each volume is 154 μm² per μm³ and ε is −3.8 + 3.3i. The sphere's plasmon needs ε₁ near −3.5 and a small ε₂.", "From 0.51 eV to 0.78 eV, ε₁ is negative for one polarisation and positive for another. But to count as hyperbolic it has to be larger in size than ε₂ in both, and no such range is 0.05 eV wide. Within that stretch it comes nearest at 0.69 eV, where ε is −20 + 25i across c and 24 + 29i along c."]}, "run_times": {"this_property": ["r²SCAN+rVV10 single point with independent-particle optics (7 atoms, 432 k-points, 49 empty bands): 17 min on 4 vCPUs (AMD EPYC)."]}}